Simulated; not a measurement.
{"reaction": "Ge(thd)2 → Ge(thd) + thd", "what": "Loss of thd from bis(2,2,6,6-tetramethyl-3,5-heptanedionato)germanium as a radical, in the gas", "ligands": {"thd": "2,2,6,6-tetramethyl-3,5-heptanedionato"}, "about": "Each species is calculated as one uncharged molecule in vacuum, in its lowest form found, whatever its form in a real solid, liquid or vapour. Molecules are chosen to fill series, and some have never been made.", "series": ["Loss of thd from M(thd)2 as a radical, in the gas", "Loss of X from GeX2 as a radical, in the gas"], "method": {"program": "The DFT code, in Gaussian basis sets, with all electrons and scalar relativity (X2C).", "structures": "Shapes, conformers and spins were searched with the learned potential OrbMol-v2. The lowest few of each spin were then relaxed in PBE0-D3(BJ), which also gave the harmonic vibrations. That used x2c-TZVPPall on C and H, and the energies' basis on other atoms.", "energies": "Single points on those structures, each with a search for lower electronic states, in x2c-TZVPPall (quadruple zeta from K on) with added diffuse functions, and with no counterpoise correction. Open shells are unrestricted, and so is a singlet where that lowers it. Each species has the spin that is lowest in ωB97M-V, which is the main method. ωB97M(2) is a double hybrid.", "thermal_terms": "An ideal gas at 1 bar, of rigid rotors with PBE0-D3(BJ)'s unscaled harmonic vibrations. The entropy of modes under about 100 cm⁻¹ is damped by Grimme's formula. Only one conformer counts, so entropies and free energies of floppy molecules are rough. All the methods share these terms, and the spin–orbit shift.", "charges_and_bond_orders": "Intrinsic charges and spin populations come from the DFT code's own form of intrinsic atomic orbitals, and bond orders are Wiberg–Mayer indices in similar orbitals.", "spin_orbit_coupling": "Only degenerate radicals' first-order lowering is counted, from their PBE0 orbitals, or for a free atom from the DFT code's built-in PBE atom."}, "check_against_measurements": "This reaction counts as unchecked, as the check had too few cases like it. On 36 measured main-group bond enthalpies (nearly all to H, halogens or alkyls, and none of them to Ga or In), ωB97M-V is off by a mean of 10 kJ/mol (3.1%), and passes the marks that were set beforehand.", "check_of_the_search": "Of 139 random reactions that were searched again, with 2.5 times the effort and other random starts, 0 of 263 species and 2 of 32 saddles came out over 4 kJ/mol lower. The largest fall in a barrier was 41 kJ/mol (13%). The reaction enthalpies moved by a mean of 0.1 kJ/mol (0.04%). That leaves out 1 whose repeat hadn't ended.", "products_less_reactants": {"enthalpy_at_298_K_kJ_per_mol": {"ωB97M-V": 369.7, "PBE0-D3(BJ)": 349.2, "r²SCAN-D4": 348.8, "ωB97M(2)": 370.0}, "agreement": "The 4 values agree on its sign. They span 21 kJ/mol, or 6% of ωB97M-V's.", "its_parts_kJ_per_mol": {"ωB97M-V electronic energy": 384.8, "spin–orbit shift": 0.0, "PBE0-D3(BJ) zero-point energy": -15.5, "heating to 298 K": 0.3}, "PBE0-D3(BJ)_entropy_at_298_K_J_per_mol_K": 225, "ωB97M-V_Gibbs_energy_at_1_bar_kJ_per_mol": {"298 K": 303, "500 K": 255, "700 K": 207}, "D3(BJ)_dispersion's_part_of_PBE0's_value_kJ_per_mol": 34.6}, "the_broken_bond_in_PBE0-D3(BJ)": {"ligand": "thd", "binds": "by 2 of its 2 possible donor atoms", "distances_Å": {"Ge–O": [1.946, 2.158]}, "sum_of_those_bonds'_orders": 0.92, "ligand's_intrinsic_charge_e": -0.42, "ligand's_Bader_charge_e": -0.71, "electronic_energy_to_part_the_unrelaxed_fragments_kJ_per_mol": 422, "their_relaxation_afterwards_kJ_per_mol": {"the rest": -9, "the ligand": -49}}, "ceilings_on_the_rate": {"method": "A rough ceiling, as no path was searched: the equilibrium constant, times the rate at which the two products would rejoin if every collision of hard spheres 5 Å across did so, and at most kT/h. A barrier to rejoining, a change of spin or the need to line up makes the real rate lower, perhaps by powers of ten. It's the forward rate alone, in the high-pressure limit, so a small molecule at a reactor's pressure can be far slower, and a surface far faster. The rates aren't checked against measurements, and an error of 10 kJ/mol changes one 8-fold at 300 °C. The methods share their entropies, whose error can be tenfold too, and isn't in the spread.", "200 °C": {"log10_of_the_rate_per_s": {"ωB97M-V": -19.3, "PBE0-D3(BJ)": -17.0, "r²SCAN-D4": -16.9, "ωB97M(2)": -19.3}, "spread_across_methods_in_powers_of_ten": 2.3, "in_ωB97M-V": {"set_by": "the products' parting", "ΔH_kJ_per_mol": 369, "log10_of_the_prefactor_of_exp(−ΔH/RT)_per_s": 21.4}}, "300 °C": {"log10_of_the_rate_per_s": {"ωB97M-V": -12.1, "PBE0-D3(BJ)": -10.2, "r²SCAN-D4": -10.2, "ωB97M(2)": -12.1}, "spread_across_methods_in_powers_of_ten": 1.9, "in_ωB97M-V": {"set_by": "the products' parting", "ΔH_kJ_per_mol": 368, "log10_of_the_prefactor_of_exp(−ΔH/RT)_per_s": 21.4}}, "400 °C": {"log10_of_the_rate_per_s": {"ωB97M-V": -7.0, "PBE0-D3(BJ)": -5.4, "r²SCAN-D4": -5.4, "ωB97M(2)": -7.1}, "spread_across_methods_in_powers_of_ten": 1.6, "in_ωB97M-V": {"set_by": "the products' parting", "ΔH_kJ_per_mol": 367, "log10_of_the_prefactor_of_exp(−ΔH/RT)_per_s": 21.4}}}, "species": [{"species": "Ge(thd)2", "name": "bis(2,2,6,6-tetramethyl-3,5-heptanedionato)germanium", "formula": "C22H38GeO4", "spin": "singlet", "spins_tried": ["singlet", "triplet"], "starts_relaxed": {"by the learned potential": 54, "by DFT, until clearly higher": 4}, "in_PBE0-D3(BJ)": {"bonds_to_the_centre": [{"ligand": "thd", "count": 2, "binds": "by 2 of its 2 possible donor atoms", "distances_Å": {"Ge–O": [1.946, 2.155]}, "sum_of_those_bonds'_orders": 0.92, "ligand's_intrinsic_charge_e": -0.42}], "angles_degrees": {"O–Ge–O": [81, 82, 84, 92, 160]}, "centre's_charge_e": {"intrinsic": 0.83, "Bader": 1.41}, "dipole_moment_D": 3.54, "highest_filled_level_eV": -6.44, "orbital_gap_eV": 5.17, "zero_point_energy_kJ_per_mol": 1482.3, "entropy_at_298_K_J_per_mol_K": 826, "strongest_harmonic_infrared_bands_[cm⁻¹,km/mol]": [[1455, 291], [1566, 1035], [1636, 766], [1661, 247], [3122, 361]], "atoms_Å": "Ge 0.000 0.000 0.000; C -1.345 -4.278 -1.268; C -0.966 -3.360 -2.433; C -1.840 -3.687 -3.636; C 0.503 -3.586 -2.801; C -1.101 -1.917 -1.959; O -0.438 -1.675 -0.888; C -1.864 -0.996 -2.652; C -2.112 0.318 -2.210; C -3.029 1.252 -3.000; C -2.261 2.551 -3.257; C -4.241 1.545 -2.111; C -3.500 0.673 -4.327; O -1.643 0.792 -1.148; H -2.390 -4.136 -0.982; H -0.721 -4.078 -0.398; H -1.212 -5.320 -1.563; H -2.899 -3.528 -3.424; H -1.569 -3.093 -4.511; H -1.708 -4.738 -3.900; H 0.657 -4.630 -3.084; H 1.152 -3.349 -1.960; H 0.799 -2.957 -3.644; H -2.339 -1.324 -3.559; H -2.917 3.277 -3.743; H -1.898 2.975 -2.322; H -1.404 2.381 -3.912; H -3.925 1.972 -1.160; H -4.904 2.255 -2.611; H -4.809 0.634 -1.908; H -2.661 0.430 -4.983; H -4.104 -0.225 -4.190; H -4.119 1.410 -4.843; C 4.748 -2.871 -0.849; C 3.724 -2.431 0.189; C 4.445 -1.790 1.379; C 2.935 -3.650 0.671; C 2.724 -1.398 -0.331; O 1.806 -1.087 0.464; C 2.880 -0.820 -1.606; C 2.058 0.168 -2.116; C 2.344 0.824 -3.463; C 3.683 0.416 -4.065; C 1.218 0.413 -4.417; C 2.318 2.342 -3.270; O 1.001 0.621 -1.549; H 5.384 -2.044 -1.173; H 4.270 -3.306 -1.729; H 5.398 -3.632 -0.414; H 3.729 -1.482 2.140; H 5.015 -0.912 1.066; H 5.140 -2.507 1.821; H 2.180 -3.357 1.399; H 3.614 -4.368 1.135; H 2.433 -4.150 -0.161; H 3.718 -1.130 -2.203; H 3.830 0.949 -5.006; H 3.724 -0.652 -4.284; H 4.516 0.668 -3.405; H 1.343 0.918 -5.377; H 1.227 -0.664 -4.595; H 0.246 0.678 -4.004; H 1.363 2.665 -2.859; H 2.473 2.837 -4.231; H 3.111 2.664 -2.591"}}, {"species": "Ge(thd)", "name": "(2,2,6,6-tetramethyl-3,5-heptanedionato)germanium", "formula": "C11H19GeO2", "spin": "doublet", "⟨S²⟩_in_ωB97M-V": 0.776, "spins_tried": ["doublet", "quartet"], "starts_relaxed": {"by the learned potential": 74, "by DFT, until clearly higher": 2}, "in_PBE0-D3(BJ)": {"bonds_to_the_centre": [{"ligand": "thd", "count": 1, "binds": "by 2 of its 2 possible donor atoms", "distances_Å": {"Ge–O": [1.789, 1.789]}, "sum_of_those_bonds'_orders": 1.77, "ligand's_intrinsic_charge_e": -0.87}], "angles_degrees": {"O–Ge–O": [98]}, "centre's_charge_e": {"intrinsic": 0.87, "Bader": 1.3}, "centre's_intrinsic_spin_population": -0.01, "dipole_moment_D": 0.06, "highest_filled_level_eV": -4.03, "orbital_gap_eV": 2.04, "zero_point_energy_kJ_per_mol": 736.0, "entropy_at_298_K_J_per_mol_K": 528, "strongest_harmonic_infrared_bands_[cm⁻¹,km/mol]": [[1169, 110], [1443, 103], [3044, 172], [3120, 154], [3122, 79]], "atoms_Å": "Ge 0.000 0.000 0.000; C -3.260 3.164 0.228; C -2.394 3.200 -1.038; C -1.310 4.272 -0.870; C -3.271 3.564 -2.229; C -1.735 1.859 -1.219; O -0.943 1.513 -0.157; C -1.876 1.024 -2.312; C -1.282 -0.210 -2.503; C -1.454 -1.100 -3.706; C -2.393 -0.484 -4.735; C -2.026 -2.448 -3.253; C -0.085 -1.332 -4.357; O -0.446 -0.750 -1.562; H -2.661 2.899 1.099; H -4.063 2.431 0.126; H -3.711 4.144 0.406; H -0.659 4.036 -0.029; H -0.695 4.345 -1.770; H -1.767 5.248 -0.688; H -3.729 4.541 -2.058; H -4.076 2.840 -2.372; H -2.692 3.626 -3.152; H -2.520 1.373 -3.103; H -2.491 -1.159 -5.588; H -3.392 -0.322 -4.323; H -2.014 0.470 -5.108; H -3.018 -2.320 -2.813; H -2.115 -3.127 -4.104; H -1.379 -2.913 -2.509; H 0.335 -0.392 -4.721; H 0.615 -1.766 -3.642; H -0.179 -2.015 -5.204"}}, {"species": "thd", "name": "the neutral radical of the 2,2,6,6-tetramethyl-3,5-heptanedionato ligand", "formula": "C11H19O2", "smiles": "CC(C)(C)C(=O)C=C([O])C(C)(C)C", "spin": "doublet", "⟨S²⟩_in_ωB97M-V": 0.768}], "run_times": ["search over shapes, conformers and spins, with the learned potential OrbMol-v2, 3 runs (32 to 65 atoms): 176 to 1,715 s each on 4 vCPUs (AMD EPYC, Intel Xeon).", "PBE0-D3(BJ) relaxations and vibrations, in the DFT code (65 atoms): 136 s on one H200.", "single points in four functionals, with PBE0's charges and bond orders, in the DFT code (65 atoms): 43 s on one H200.", "PBE0-D3(BJ) relaxations and vibrations, in the DFT code, 2 runs (32 to 33 atoms): 229 to 969 s each on 16 vCPUs (AMD EPYC).", "single points in four functionals, with PBE0's charges and bond orders, in the DFT code, 2 runs (32 to 33 atoms): 104 to 333 s each on 16 vCPUs (AMD EPYC).", "PBE0-D3(BJ) single points of the two unrelaxed fragments, in the DFT code (32 atoms): 149 s on 16 vCPUs (Intel Xeon)."]}